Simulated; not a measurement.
{"formula": "Sc2AgAu3", "space_group": "P4mm", "property": "Bader charges", "method": {"name": "r²SCAN, with Bader's analysis of the density", "program": "our DFT code", "known_error": "In our tests on over 100 crystals, our DFT code's and VASP's mean charges of an element differed by 0.01 e in the median, and by about 0.3 e at most, in perchlorates, where our DFT code's match a calculation with all the electrons."}, "notes": ["Sites are numbered by element in the order of the structure's list, and are given only where an element's atoms differ by 0.05 e or more.", "A Bader charge is not an oxidation state: in a salt it's usually smaller, and in an alloy it also counts how the atoms share the space.", "Our own script averages the atoms' charges, and gives any maximum of the density on a bond between two like atoms of a non-metal or metalloid to those atoms.", "Electrons between the atoms, as in an electride, count as an atom's unless the density has a maximum there.", "The values leave out spin–orbit coupling."], "values": {"mean_charges_e": {"Sc": 1.68, "Ag": -0.46, "Au": -0.97}, "charges_of_unlike_sites_e": {"Au1": -1.0, "Au2": -0.9, "Au3": -1.0}, "mean_basin_volumes_Å3": {"Sc": 10.5, "Ag": 20.0, "Au": 23.1}}, "structure": {"cell": {"a": 3.542, "c": 8.785}, "sites": [["Sc", "1a", 0, 0, 0], ["Sc", "1b", 0.5, 0.5, 0.4907], ["Ag", "1a", 0, 0, 0.6667], ["Au", "1a", 0, 0, 0.3397], ["Au", "1b", 0.5, 0.5, 0.1588], ["Au", "1b", 0.5, 0.5, 0.8309]], "relaxed_in": "r²SCAN", "starting_structure": "a calculated one from the Open Quantum Materials Database"}, "ground_state": {"method": "r²SCAN", "program": "our DFT code", "energy_above_hull_meV_per_atom": 0, "magnetic_order": "none"}, "run_times": {"this_property": ["Our DFT code, r²SCAN single point with Bader charges (6 atoms, 784 k-points): 24 s on 4 vCPUs (AMD EPYC)."]}}